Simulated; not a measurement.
{"formula": "Mn2Co2Ir2AlSi", "space_group": "P-4m2", "property": "electric field gradients and quadrupole couplings", "method": {"name": "r²SCAN", "program": "dft", "known_error": "These runs use the DFT code's usual PAW data, as the ground state did."}, "notes": ["The gradients are for atoms at rest. Vzz is the tensor's principal value of largest size. A coupling is the size of eQVzz/h, for the isotope's tabulated quadrupole moment Q (Stone, IAEA, INDC(NDS)-0833, 2021). A site's number counts its element's sites in the structure's order.", "Spin–orbit coupling is left out, which can move the gradients at and beside Ir. In our tests it moved some heavy elements' by next to nothing, and Bi's in Bi₂Se₃ by over half.", "The gradients are those of the magnetic state, whose order, uneven filling of the orbitals or slight distortion can give a site a gradient or an asymmetry that the structure's symmetry forbids. Where it makes a site's atoms differ, the largest is given. An NQR line leaves out the hyperfine field of that order, which would split it.", "The remaining notes are on the crystal's structure and ground state.", "r²SCAN puts the magnetic metals Cr, Fe and Co too low in energy beside many of their compounds, so one that has been made can seem unstable, most of all where that element is among its competing phases.", "r²SCAN can give a metal moments that are too large, or that the real one lacks, and can choose the wrong order."], "caution": "Some of these results are doubtful; see the notes after them.", "values": {"sites": {"Mn1": {"Vzz_1e21_V_per_m2": 1.56, "asymmetry": 0.0, "isotope": "55Mn", "quadrupole_coupling_size_MHz": 12.4, "highest_NQR_line_MHz": 3.73}, "Mn2": {"Vzz_1e21_V_per_m2": -1.46, "asymmetry": 0.0, "isotope": "55Mn", "quadrupole_coupling_size_MHz": 11.7, "highest_NQR_line_MHz": 3.51}, "Co": {"Vzz_1e21_V_per_m2": -0.83, "asymmetry": 0.96, "isotope": "59Co", "quadrupole_coupling_size_MHz": 8.4, "highest_NQR_line_MHz": 1.62}, "Ir": {"Vzz_1e21_V_per_m2": -1.85, "asymmetry": 0.94, "Vzz_axis": "at right angles to c", "isotope": "191Ir", "quadrupole_coupling_size_MHz": 36.6, "highest_NQR_line_MHz": 20.8}, "Al": {"Vzz_1e21_V_per_m2": -0.13, "asymmetry": 0.0, "isotope": "27Al", "quadrupole_coupling_size_MHz": 0.469, "highest_NQR_line_MHz": 0.141}, "Si": {"Vzz_1e21_V_per_m2": 0.16, "asymmetry": 0.0}}}, "structure": {"cell": {"a": 4.133, "c": 5.864}, "sites": [["Mn", "1a", 0, 0, 0], ["Mn", "1c", 0.5, 0.5, 0.5], ["Co", "2g", 0, 0.5, 0.2555], ["Ir", "2g", 0, 0.5, 0.7413], ["Al", "1b", 0.5, 0.5, 0], ["Si", "1d", 0, 0, 0.5]], "relaxed_in": "r²SCAN", "starting_structure": "a calculated one from the Open Quantum Materials Database"}, "ground_state": {"method": "r²SCAN", "program": "dft", "energy_above_hull_meV_per_atom": 37, "magnetic_order": "ferromagnetic"}, "notes_on_the_results": {"notes": ["By Löwdin's projections in the DFT code, Ir's d orbitals hold 8.17 electrons, and dxy + dx²−y² − (dxz + dyz)/2 − dz² is −0.04, with z along the axis of Vzz. These counts move charge from anions to cations, so they compare only between sites with like neighbours, and to about 0.03 electron. A positive imbalance makes Vzz more positive, but uneven p orbitals, which aren't counted, often outweigh it.", "The gradient at Ir is less sure than the known error says.", "At Mn1, Mn2, Co, Al and Si, a coarser mesh of k-points may change the gradient by up to a quarter, or by 0.04 × 10²¹ V/m² where it is small.", "Where the asymmetry is near 1, Vzz's sign and axis say little."]}, "run_times": {"this_property": ["r²SCAN single point with electric field gradients (8 atoms, 3,920 k-points, spin-polarised): 58 s on 16 vCPUs (Intel Xeon).", "r²SCAN single point with electric field gradients on a coarser k-mesh as a check (8 atoms, 1,792 k-points, spin-polarised): 91 s on 4 vCPUs (Intel Xeon).", "r²SCAN single point (8 atoms, 864 k-points, spin-polarised): 91 s on 4 vCPUs (AMD EPYC).", "Together these used 28 vCPU-minutes."]}}